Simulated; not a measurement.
{"formula": "BaIr4In2Sn4", "space_group": "I-42m", "property": "Mössbauer parameters", "of": {"nucleus": "119Sn"}, "method": {"name": "r²SCAN", "program": "dft", "known_error": "In our tests its isomer shifts missed 27 measured ones by 0.12 mm/s on average, and its splittings were typically a quarter off, and too large for tin(II)."}, "notes": ["The parameters are for atoms at rest. Velocities are for the γ ray of 23.87 keV. The splitting has the sign of eQVzz, for the excited level's tabulated quadrupole moment Q of −132 mb (Stone, IAEA, INDC(NDS)-0833, 2021).", "The isomer shift is against CaSnO₃ or SnO₂, from the density at the nucleus by a straight line that is fitted to the measured shifts of 27 sites. How well it ranks similar crystals hasn't been tested.", "Spin–orbit coupling is left out, which can move the gradients at and beside Ir, In and Sn. In our tests it moved some heavy elements' by next to nothing, and Bi's in Bi₂Se₃ by over half.", "The remaining notes are on the crystal's structure and ground state.", "In an intermetallic compound, boride, carbide or silicide of a transition metal, the gap in r²SCAN can be too wide as well as too narrow.", "With spin–orbit coupling a gap in r²SCAN is usually too narrow, so it needn't be nearer the real one than the gap without."], "values": {"sites": {"Sn": {"isomer_shift_mm_per_s": 1.81, "quadrupole_splitting_mm_per_s": 2.3, "Vzz_1e21_V_per_m2": -27.7, "asymmetry": 0.11, "Vzz_axis": "towards a neighbouring Ir"}}}, "structure": {"cell": {"a": 7.13, "c": 9.623}, "sites": [["Ba", "2a", 0, 0, 0], ["Ir", "8i", 0.1635, 0.1635, 0.4125], ["In", "4c", 0, 0.5, 0], ["Sn", "8i", 0.1822, 0.1822, 0.698]], "relaxed_in": "r²SCAN", "starting_structure": "a calculated one, made by putting other elements into a structure from the Materials Project or the Crystallography Open Database and relaxing it with the learned potential PET-OMat"}, "ground_state": {"method": "r²SCAN", "program": "dft", "energy_above_hull_meV_per_atom": 0, "magnetic_order": "none"}, "notes_on_the_results": {"notes": ["By Löwdin's projections, Sn's valence shell holds 1.38 s and 2.59 p electrons, of which the p orbital along the axis of Vzz holds 1.05 electrons, and the two across it 0.77 each on average. These counts move charge from anions to cations, so they compare only between sites with like neighbours, and to about 0.03 electron. In our tests such counts followed large changes of a gradient, but not always those of about 10%. In a few test crystals an s electron was worth about +3.6 mm/s of shift, and a p electron −0.4.", "The remaining notes are on the crystal's structure and ground state.", "Spin–orbit coupling takes the ground state's density of states at the Fermi level from 0.00 to 0.03 per eV per atom."]}, "run_times": {"this_property": ["r²SCAN single point with electric field gradients (11 atoms, 192 k-points): 20 s on 4 vCPUs (AMD EPYC).", "r²SCAN single point (11 atoms, 192 k-points): 25 s on 4 vCPUs (AMD EPYC).", "Together these used 3.0 vCPU-minutes."]}}